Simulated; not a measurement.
{"formula": "Pb4Bi2Te2Se5", "space_group": "R-3m", "property": "electric field gradients and quadrupole couplings", "method": {"name": "r²SCAN+rVV10", "program": "dft", "known_error": "These runs use's own PAW data, which differ from the ground state's."}, "notes": ["Spin–orbit coupling is left out, which can move the gradients at and beside Pb, Bi and Te. In our tests it moved some heavy elements' by next to nothing, and Bi's in Bi₂Se₃ by over half.", "We haven't compared a gradient at Pb1 and Pb2 with measurement, so the known error doesn't cover it.", "The remaining notes are on the crystal's structure and ground state.", "The ground state's two gaps alone don't show whether spin–orbit coupling has inverted the bands.", "Without spin–orbit coupling, the gap in r²SCAN+rVV10 of a compound of Pb, Bi or Po can be far wider than the real one, as it is in PbTe and Bi₂Te₃.", "With spin–orbit coupling a gap in r²SCAN+rVV10 is usually too narrow, unless the bands are inverted, so it needn't be nearer the real one than the gap without."], "structure": {"cell": {"a": 4.326, "c": 73.503}, "sites": [["Pb", "6c", 0, 0, 0.0728], ["Pb", "6c", 0, 0, 0.3091], ["Bi", "6c", 0, 0, 0.4553], ["Te", "6c", 0, 0, 0.1456], ["Se", "3a", 0, 0, 0], ["Se", "6c", 0, 0, 0.2365], ["Se", "6c", 0, 0, 0.3818]], "relaxed_in": "r²SCAN+rVV10", "starting_structure": "a guess, made by putting other elements into another crystal's structure, and relaxing or resizing it with learned potentials"}, "values": {"sites": {"Pb1": {"Vzz_1e21_V_per_m2": -0.076, "asymmetry": 0.0}, "Pb2": {"Vzz_1e21_V_per_m2": -0.192, "asymmetry": 0.0}, "Bi": {"Vzz_1e21_V_per_m2": 0.006, "asymmetry": 0.0, "Vzz_axis": "along c", "isotope": "209Bi", "quadrupole_coupling_size_MHz": 0.063, "highest_NQR_line_MHz": 0.011}, "Te": {"Vzz_1e21_V_per_m2": -3.51, "asymmetry": 0.0}, "Se1": {"Vzz_1e21_V_per_m2": 0.46, "asymmetry": 0.0}, "Se2": {"Vzz_1e21_V_per_m2": 1.76, "asymmetry": 0.0}, "Se3": {"Vzz_1e21_V_per_m2": 0.53, "asymmetry": 0.0}}}, "ground_state": {"method": "r²SCAN+rVV10", "program": "dft", "energy_above_hull_meV_per_atom": 0, "magnetic_order": "none"}, "notes_on_the_results": {"notes": ["The gradients are for atoms at rest. Vzz is the tensor's principal value of largest size. A coupling is the size of eQVzz/h, for the isotope's tabulated quadrupole moment Q (Stone, IAEA, INDC(NDS)-0833, 2021, and for Bi arXiv:2503.19488). A site's number counts its element's sites in the structure's order.", "By Löwdin's projections in the DFT code, Bi's p orbital along the axis of Vzz holds 0.83 electrons, and the two across it 0.84 each on average. These counts move charge from anions to cations, so they compare only between sites with like neighbours, and to about 0.03 electron. In our tests an imbalance of under 0.2 electron followed the gradient poorly."]}, "run_times": {"this_property": ["r²SCAN+rVV10 single point with electric field gradients (13 atoms, 529 k-points): 68 s on 4 vCPUs (Intel Xeon).", "r²SCAN+rVV10 single point with electric field gradients on a coarser k-mesh as a check (13 atoms, 289 k-points): 25 s on 4 vCPUs (Intel Xeon).", "r²SCAN+rVV10 single point (13 atoms, 121 k-points): 64 s on 4 vCPUs (Intel Xeon).", "Together these used 10 vCPU-minutes."]}}